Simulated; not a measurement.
{"reaction": "Rh(MeCp)(C2H4)2 → Rh(MeCp)(C2H4) + C2H4", "what": "Loss of C2H4 from bis(ethylene)(methylcyclopentadienyl)rhodium as a neutral molecule, in the gas", "ligands": {"MeCp": "methylcyclopentadienyl", "C2H4": "ethylene"}, "about": "Each species is calculated as one uncharged molecule in vacuum, in its lowest form found, whatever its form in a real solid, liquid or vapour. Molecules are chosen to fill series, and some have never been made.", "series": ["Loss of C2H4 from M(MeCp)(C2H4)2 as a neutral molecule, in the gas", "Loss of C2H4 from Rh(C2H4)2Z as a neutral molecule, in the gas"], "method": {"program": "The DFT code, in Gaussian basis sets, with all electrons and scalar relativity (X2C).", "structures": "Shapes, conformers and spins were searched with the learned potential OrbMol-v2. The lowest few of each spin were then relaxed in PBE0-D3(BJ), which also gave the harmonic vibrations. That used x2c-TZVPPall on C and H, and the energies' basis on other atoms.", "energies": "Single points on those structures, each with a search for lower electronic states, in x2c-TZVPPall (quadruple zeta from K on) with added diffuse functions, and with no counterpoise correction. Open shells are unrestricted, and so is a singlet where that lowers it. Each species has the spin that is lowest in ωB97M-V, which is the main method. ωB97M(2) is a double hybrid. Its second-order term can fail badly for a partly filled d shell, above all in the first row.", "CCSD(T)": "On restricted Hartree–Fock orbitals, in x2c-TZVPPall, plus MP2's change on going to x2c-QZVPPall with added diffuse functions. Hf to Hg instead have cc-pwCVTZ-PP and cc-pwCVQZ-PP, with core potentials. The valence is correlated, with any shells just under it, and the rest is frozen. It isn't extrapolated to a complete basis.", "thermal_terms": "An ideal gas at 1 bar, of rigid rotors with PBE0-D3(BJ)'s unscaled harmonic vibrations. The entropy of modes under about 100 cm⁻¹ is damped by Grimme's formula. Only one conformer counts, so entropies and free energies of floppy molecules are rough. All the methods share these terms, and the spin–orbit shift.", "charges_and_bond_orders": "Intrinsic charges and spin populations come from the DFT code's own form of intrinsic atomic orbitals, and bond orders are Wiberg–Mayer indices in similar orbitals.", "spin_orbit_coupling": "Its shift is that of self-consistent two-component PBE0, in a triple-zeta basis with spin–orbit core potentials on heavy atoms. A light degenerate radical has its first-order lowering instead, and a free F, Cl or Br atom has its hydride's shift plus that lowering (an atom's from the DFT code's built-in PBE atom)."}, "check_against_measurements": "This reaction counts as unchecked, as the check had too few cases like it. On 25 measured binding enthalpies of neutral ligands (mostly CO on transition metals, and amines and ethers on group 13), ωB97M-V is off by a mean of 13 kJ/mol (12%), and misses the marks that were set beforehand.", "check_of_the_search": "Of 139 random reactions that were searched again, with 2.5 times the effort and other random starts, 0 of 263 species and 2 of 32 saddles came out over 4 kJ/mol lower. The largest fall in a barrier was 41 kJ/mol (13%). The reaction enthalpies moved by a mean of 0.1 kJ/mol (0.04%). That leaves out 1 whose repeat hadn't ended.", "products_less_reactants": {"enthalpy_at_298_K_kJ_per_mol": {"ωB97M-V": 156.1, "PBE0-D3(BJ)": 168.9, "r²SCAN-D4": 176.6, "ωB97M(2)": 177.8, "CCSD(T)": 169.8}, "agreement": "The 5 values agree on its sign. They span 22 kJ/mol, or 14% of ωB97M-V's.", "its_parts_kJ_per_mol": {"ωB97M-V electronic energy": 166.3, "spin–orbit shift": -0.5, "PBE0-D3(BJ) zero-point energy": -13.5, "heating to 298 K": 3.8}, "PBE0-D3(BJ)_entropy_at_298_K_J_per_mol_K": 166, "ωB97M-V_Gibbs_energy_at_1_bar_kJ_per_mol": {"298 K": 107, "500 K": 72, "700 K": 39}, "D3(BJ)_dispersion's_part_of_PBE0's_value_kJ_per_mol": 18.7}, "the_broken_bond_in_PBE0-D3(BJ)": {"ligand": "C2H4", "binds": "by 2 of its 2 possible donor atoms", "distances_Å": {"Rh–C": [2.106, 2.11]}, "sum_of_those_bonds'_orders": 1.06, "ligand's_intrinsic_charge_e": -0.21, "ligand's_Bader_charge_e": -0.15, "electronic_energy_to_part_the_unrelaxed_fragments_kJ_per_mol": 257, "their_relaxation_afterwards_kJ_per_mol": {"the rest": -28, "the ligand": -49}}, "ceilings_on_the_rate": {"method": "A rough ceiling, as no path was searched: the equilibrium constant, times the rate at which the two products would rejoin if every collision of hard spheres 5 Å across did so, and at most kT/h. A barrier to rejoining, a change of spin or the need to line up makes the real rate lower, perhaps by powers of ten. It's the forward rate alone, in the high-pressure limit, so a small molecule at a reactor's pressure can be far slower, and a surface far faster. The rates aren't checked against measurements, and an error of 10 kJ/mol changes one 8-fold at 300 °C. The methods share their entropies, whose error can be tenfold too, and isn't in the spread.", "200 °C": {"log10_of_the_rate_per_s": {"ωB97M-V": 1.4, "PBE0-D3(BJ)": 0.0, "r²SCAN-D4": -0.9, "ωB97M(2)": -1.0, "CCSD(T)": -0.1}, "spread_across_methods_in_powers_of_ten": 2.4, "in_ωB97M-V": {"set_by": "the products' parting", "ΔH_kJ_per_mol": 155, "log10_of_the_prefactor_of_exp(−ΔH/RT)_per_s": 18.5}}, "300 °C": {"log10_of_the_rate_per_s": {"ωB97M-V": 4.4, "PBE0-D3(BJ)": 3.2, "r²SCAN-D4": 2.5, "ωB97M(2)": 2.4, "CCSD(T)": 3.1}, "spread_across_methods_in_powers_of_ten": 2.0, "in_ωB97M-V": {"set_by": "the products' parting", "ΔH_kJ_per_mol": 154, "log10_of_the_prefactor_of_exp(−ΔH/RT)_per_s": 18.4}}, "400 °C": {"log10_of_the_rate_per_s": {"ωB97M-V": 6.4, "PBE0-D3(BJ)": 5.4, "r²SCAN-D4": 4.8, "ωB97M(2)": 4.7, "CCSD(T)": 5.4}, "spread_across_methods_in_powers_of_ten": 1.7, "in_ωB97M-V": {"set_by": "the products' parting", "ΔH_kJ_per_mol": 153, "log10_of_the_prefactor_of_exp(−ΔH/RT)_per_s": 18.3}}}, "species": [{"species": "Rh(MeCp)(C2H4)2", "name": "bis(ethylene)(methylcyclopentadienyl)rhodium", "formula": "C10H15Rh", "spin": "singlet", "spins_tried": ["singlet", "triplet"], "starts_relaxed": {"by the learned potential": 38, "by DFT, until clearly higher": 6}, "in_PBE0-D3(BJ)": {"bonds_to_the_centre": [{"ligand": "MeCp", "count": 1, "binds": "by 5 of its 5 possible donor atoms", "distances_Å": {"Rh–C": [2.196, 2.237, 2.239, 2.259, 2.263]}, "sum_of_those_bonds'_orders": 1.09, "ligand's_intrinsic_charge_e": -0.33}, {"ligand": "C2H4", "count": 2, "binds": "by 2 of its 2 possible donor atoms", "distances_Å": {"Rh–C": [2.106, 2.11]}, "sum_of_those_bonds'_orders": 1.06, "ligand's_intrinsic_charge_e": -0.21}], "angles_degrees": {"C2H4–Rh–C2H4": [95], "C2H4–Rh–MeCp": [132, 133]}, "centre's_charge_e": {"intrinsic": 0.75, "Bader": 0.51}, "dipole_moment_D": 1.15, "highest_filled_level_eV": -5.66, "orbital_gap_eV": 5.29, "zero_point_energy_kJ_per_mol": 580.4, "entropy_at_298_K_J_per_mol_K": 452, "strongest_harmonic_infrared_bands_[cm⁻¹,km/mol]": [[816, 52], [1242, 30], [3047, 28], [3133, 58], [3228, 47]], "atoms_Å": "Rh 0.000 0.000 0.000; C -0.129 1.518 1.641; C 0.194 0.260 2.214; C -0.588 -0.469 3.251; C 1.478 -0.130 1.708; C 1.927 0.855 0.812; C 0.912 1.858 0.734; H -1.015 2.098 1.847; H -0.534 -1.549 3.106; H -1.637 -0.176 3.232; H -0.198 -0.253 4.249; H 2.001 -1.037 1.971; H 2.854 0.844 0.261; H 0.960 2.754 0.134; C -1.585 -1.386 0.047; C -0.386 -2.059 -0.254; H -2.325 -1.227 -0.727; H -1.997 -1.434 1.049; H -0.200 -2.418 -1.259; H 0.126 -2.624 0.518; C -0.847 0.793 -1.758; C 0.349 0.121 -2.076; H -0.862 1.876 -1.700; H -1.801 0.352 -2.016; H 0.316 -0.837 -2.581; H 1.256 0.687 -2.259"}}, {"species": "Rh(MeCp)(C2H4)", "name": "(ethylene)(methylcyclopentadienyl)rhodium", "formula": "C8H11Rh", "spin": "singlet", "spins_tried": ["singlet", "triplet"], "electronic_energies_of_other_low_spins_over_this_one_kJ_per_mol": {"triplet": {"ωB97M-V": 36.6, "PBE0-D3(BJ)": 34.4, "r²SCAN-D4": 32.6, "ωB97M(2)": 51.9}}, "starts_relaxed": {"by the learned potential": 98, "by DFT, until clearly higher": 6}, "in_PBE0-D3(BJ)": {"bonds_to_the_centre": [{"ligand": "MeCp", "count": 1, "binds": "by 5 of its 5 possible donor atoms", "distances_Å": {"Rh–C": [2.07, 2.21, 2.211, 2.261, 2.262]}, "sum_of_those_bonds'_orders": 1.53, "ligand's_intrinsic_charge_e": -0.25}, {"ligand": "C2H4", "count": 1, "binds": "by 2 of its 2 possible donor atoms", "distances_Å": {"Rh–C": [2.065, 2.065]}, "sum_of_those_bonds'_orders": 1.2, "ligand's_intrinsic_charge_e": -0.35}], "angles_degrees": {"C2H4–Rh–MeCp": [146]}, "centre's_charge_e": {"intrinsic": 0.59, "Bader": 0.42}, "dipole_moment_D": 1.11, "highest_filled_level_eV": -5.21, "orbital_gap_eV": 3.35, "zero_point_energy_kJ_per_mol": 432.7, "entropy_at_298_K_J_per_mol_K": 399, "strongest_harmonic_infrared_bands_[cm⁻¹,km/mol]": [[801, 60], [1200, 65], [1503, 20], [3047, 20], [3198, 26]], "atoms_Å": "Rh 0.000 0.000 0.000; C -0.288 1.996 -0.904; C -1.461 1.444 -0.254; C -2.779 1.203 -0.900; C -1.206 1.435 1.174; C 0.126 1.804 1.357; C 0.692 2.152 0.074; H -0.190 2.195 -1.960; H -2.657 0.871 -1.931; H -3.367 2.125 -0.913; H -3.351 0.449 -0.360; H -1.910 1.142 1.936; H 0.656 1.829 2.297; H 1.709 2.476 -0.089; C -0.860 -1.875 -0.089; C -0.297 -1.532 -1.352; H -0.327 -2.579 0.549; H -1.935 -1.887 0.056; H -0.933 -1.275 -2.193; H 0.650 -1.982 -1.645"}}, {"species": "C2H4", "name": "ethylene", "formula": "C2H4", "smiles": "C=C", "spin": "singlet"}], "run_times": ["search over shapes, conformers and spins, with the learned potential OrbMol-v2, 3 runs (6 to 26 atoms): 14 to 202 s each on 4 vCPUs (AMD EPYC).", "PBE0-D3(BJ) relaxations and vibrations, in the DFT code (26 atoms): 519 s on 16 vCPUs (AMD EPYC).", "single points in four functionals, with PBE0's charges and bond orders, in the DFT code (26 atoms): 293 s on 16 vCPUs (AMD EPYC).", "PBE0-D3(BJ) relaxations and vibrations, in the DFT code (20 atoms): 1,034 s on 8 vCPUs (AMD EPYC).", "single points in four functionals, with PBE0's charges and bond orders, in the DFT code, 2 runs (20 atoms): 279 to 591 s each on 8 vCPUs (AMD EPYC).", "PBE0-D3(BJ) relaxations and vibrations, in the DFT code (6 atoms): 10 s on 4 vCPUs (AMD EPYC).", "single points in four functionals, with PBE0's charges and bond orders, in the DFT code (6 atoms): 17 s on 4 vCPUs (AMD EPYC).", "PBE0 single points without and with spin–orbit coupling, in the DFT code, 2 runs (20 to 26 atoms): 21 to 39 s each on 8 vCPUs (AMD EPYC).", "CCSD(T) in a triple-zeta basis, and MP2 in a quadruple-zeta one, in the DFT code (26 atoms): 44 s on one H200.", "CCSD(T) in a triple-zeta basis, and MP2 in a quadruple-zeta one, in the DFT code (20 atoms): 379 s on 32 vCPUs (AMD EPYC).", "PBE0 single points without and with spin–orbit coupling, in the DFT code (6 atoms): 3 s on 4 vCPUs (AMD EPYC).", "CCSD(T) in a triple-zeta basis, and MP2 in a quadruple-zeta one, in the DFT code (6 atoms): 5 s on 4 vCPUs (AMD EPYC).", "PBE0-D3(BJ) single points of the two unrelaxed fragments, in the DFT code (20 atoms): 56 s on 8 vCPUs (AMD EPYC)."]}